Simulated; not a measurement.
{"material": "amorphous Al₂Zr₂O₇ on 4H-SiC", "family": "amorphous insulators on GaN and silicon carbide", "design": {"channel": "4H-SiC", "host": "Al", "guest": "Zr", "share": 0.5, "nitrogen": 0}, "what": "one periodic stack of amorphous Al₂Zr₂O₇ and 4H-SiC(0001), with two interfaces", "formula": "Al18Zr18C120H24O75Si120", "method": "Quenched from the melt with the learned potential PET-MAD, and partly relaxed in r²SCAN with the channel's inner planes held. The barriers use this stack's line-up, HSE06 edges for the channel, and dielectric-dependent PBE0 edges for the vibrating glass. The channel is two mirrored halves, whose backs are capped with hydrogen and face each other across a gap.", "check_against_measurements": {"summary": "Barriers for holes were compared with 18 photoemission values from three groups, mostly of simple oxides on GaN. A change of insulator within one group's values was 0.63 eV off, against 1.03 eV for predicting no change, but among the metal oxides alone it was hardly better than predicting no change. Barriers for electrons failed the same check (1.6 eV off, no better than no change), and oxynitrides, the interface's own dipole and the other properties are unchecked.", "properties": {"barrier for holes": {"bar": "missed, with an error in a change of 0.63 eV, where 0.5 was allowed and predicting no change gives 1.03", "least_change_taken_as_resolved": "0.65 eV"}}, "failed": {"barrier for electrons": "an error in a change of 1.63 eV, against a bar of 0.50 and 1.60 for predicting no change"}}, "known_limit": "Against 12 measured cases on GaN and SiC, ten of this method's conduction edges were within about 0.8 eV, as often high as low. MgO's was about 3 eV too low, and that of an oxide of Al and Ti 1.5 eV too high. So a change in the barrier for electrons between insulators was no better than predicting none.", "caveats": ["By our own rule, a cell is partly crystallised if its cations' strongest Bragg peak is over half a perfect crystal's. Glassy ones have 0.15 to 0.4 of it, and some lie between.", "The hybrid's gaps of these glasses can miss those of real films by about 2 eV either way. Silica's is 9.9 eV against a measured 8.9 (Afanas'ev and Stesmans, 2000), and MgO's barriers on GaN are 2.3 eV for holes and 0.1 for electrons, against a measured 1.2 and 2.8 (Supardan and colleagues, 2019)."], "against_photoemission": "This very pair wasn't compared. In the check's Al₂O₃ on 4H-SiC, the insulator's conduction edge over the channel's valence edge is 0.82 eV below one group's measured value, and the barrier for holes is 0.71 eV above one group's measured value. In the check's Al₂Hf₂O₇ on 4H-SiC, the insulator's conduction edge over the channel's valence edge is 0.24 eV below one group's measured value, and the barrier for holes is 1.01 eV above one group's measured value. This design may miss by another amount.", "quench_ps": 13.8, "partly_crystallised": false, "strongest_bragg_peak_of_the_cations": 0.273, "barriers_ev": {"electrons": 0.863, "holes": 2.337}, "r2scan_gap_at_one_k_point_ev": 2.767, "largest_force_left_ev_angstrom": 0.077, "structure_from_learned_potential": {"lattice_angstrom": [[9.228, 5.328, 0.0], [-9.228, 5.328, 0.0], [0.0, 0.0, 43.222]], "sites_fractional": [["Si", 0.0047, 0.502, 0.6333], ["Si", 0.1676, 0.8349, 0.635], ["Si", 0.9992, 0.9979, 0.6347], ["Si", 0.1719, 0.3332, 0.634], ["Si", 0.3357, 0.6681, 0.6343], ["Si", 0.3443, 0.1657, 0.6331], ["Si", 0.5044, 0.5007, 0.6345], ["Si", 0.6673, 0.8378, 0.6343], ["Si", 0.5044, 0.9998, 0.6343], ["Si", 0.6734, 0.335, 0.6335], ["Si", 0.8319, 0.6655, 0.6351], ["Si", 0.8439, 0.1731, 0.6333], ["C", 0.17, 0.6697, 0.62], ["C", 0.3373, 0.9979, 0.6194], ["C", 0.1707, 0.1638, 0.6206], ["C", 0.3371, 0.5011, 0.6202], ["C", 0.5016, 0.8342, 0.6192], ["C", 0.5061, 0.3355, 0.6189], ["C", 0.6677, 0.6699, 0.6203], ["C", 0.8364, 0.0021, 0.6198], ["C", 0.6718, 0.1673, 0.6202], ["C", 0.8368, 0.502, 0.6193], ["C", 0.9995, 0.8326, 0.6203], ["C", 0.0074, 0.3366, 0.6187], ["Si", 0.1672, 0.6674, 0.5761], ["Si", 0.3339, 0.9992, 0.5758], ["Si", 0.167, 0.1658, 0.5762], ["Si", 0.334, 0.5003, 0.5761], ["Si", 0.5, 0.8334, 0.5758], ["Si", 0.5011, 0.3339, 0.5756], ["Si", 0.6665, 0.6672, 0.5762], ["Si", 0.8338, 0.0001, 0.5758], ["Si", 0.6673, 0.1667, 0.576], ["Si", 0.8336, 0.5006, 0.5758], ["Si", 0.9996, 0.8331, 0.5762], ["Si", 0.0013, 0.334, 0.5755], ["C", 0.1667, 0.5, 0.5613], ["C", 0.3333, 0.8333, 0.5613], ["C", 0.1667, 1.0, 0.5613], ["C", 0.3333, 0.3333, 0.5613], ["C", 0.5, 0.6667, 0.5613], ["C", 0.5, 0.1667, 0.5613], ["C", 0.6667, 0.5, 0.5613], ["C", 0.8333, 0.8333, 0.5613], ["C", 0.6667, 1.0, 0.5613], ["C", 0.8333, 0.3333, 0.5613], ["C", 0.0, 0.6667, 0.5613], ["C", 0.0, 0.1667, 0.5613], ["Si", 0.1667, 0.5, 0.5175], ["Si", 0.3333, 0.8333, 0.5175], ["Si", 0.1667, 1.0, 0.5175], ["Si", 0.3333, 0.3333, 0.5175], ["Si", 0.5, 0.6667, 0.5175], ["Si", 0.5, 0.1667, 0.5175], ["Si", 0.6667, 0.5, 0.5175], ["Si", 0.8333, 0.8333, 0.5175], ["Si", 0.6667, 1.0, 0.5175], ["Si", 0.8333, 0.3333, 0.5175], ["Si", 0.0, 0.6667, 0.5175], ["Si", 0.0, 0.1667, 0.5175], ["C", 0.1667, 0.6667, 0.5029], ["C", 0.3333, 0.0, 0.5029], ["C", 0.1667, 0.1667, 0.5029], ["C", 0.3333, 0.5, 0.5029], ["C", 0.5, 0.8333, 0.5029], ["C", 0.5, 0.3333, 0.5029], ["C", 0.6667, 0.6667, 0.5029], ["C", 0.8333, 0.0, 0.5029], ["C", 0.6667, 0.1667, 0.5029], ["C", 0.8333, 0.5, 0.5029], ["C", 0.0, 0.8333, 0.5029], ["C", 0.0, 0.3333, 0.5029], ["Si", 0.1667, 0.6667, 0.4593], ["Si", 0.3333, 0.0, 0.4593], ["Si", 0.1667, 0.1667, 0.4593], ["Si", 0.3333, 0.5, 0.4593], ["Si", 0.5, 0.8333, 0.4593], ["Si", 0.5, 0.3333, 0.4593], ["Si", 0.6667, 0.6667, 0.4593], ["Si", 0.8333, 0.0, 0.4593], ["Si", 0.6667, 0.1667, 0.4593], ["Si", 0.8333, 0.5, 0.4593], ["Si", 0.0, 0.8333, 0.4593], ["Si", 0.0, 0.3333, 0.4593], ["C", 1.0, 0.5, 0.4448], ["C", 0.1667, 0.8333, 0.4448], ["C", 0.0, 0.0, 0.4448], ["C", 0.1667, 0.3333, 0.4448], ["C", 0.3333, 0.6667, 0.4448], ["C", 0.3333, 0.1667, 0.4448], ["C", 0.5, 0.5, 0.4448], ["C", 0.6667, 0.8333, 0.4448], ["C", 0.5, 1.0, 0.4448], ["C", 0.6667, 0.3333, 0.4448], ["C", 0.8333, 0.6667, 0.4448], ["C", 0.8333, 0.1667, 0.4448], ["Si", 1.0, 0.5, 0.401], ["Si", 0.1667, 0.8333, 0.401], ["Si", 0.0, 0.0, 0.401], ["Si", 0.1667, 0.3333, 0.401], ["Si", 0.3333, 0.6667, 0.401], ["Si", 0.3333, 0.1667, 0.401], ["Si", 0.5, 0.5, 0.401], ["Si", 0.6667, 0.8333, 0.401], ["Si", 0.5, 1.0, 0.401], ["Si", 0.6667, 0.3333, 0.401], ["Si", 0.8333, 0.6667, 0.401], ["Si", 0.8333, 0.1667, 0.401], ["C", 0.1667, 0.6667, 0.3864], ["C", 0.3333, 0.0, 0.3864], ["C", 0.1667, 0.1667, 0.3864], ["C", 0.3333, 0.5, 0.3864], ["C", 0.5, 0.8333, 0.3864], ["C", 0.5, 0.3333, 0.3864], ["C", 0.6667, 0.6667, 0.3864], ["C", 0.8333, 0.0, 0.3864], ["C", 0.6667, 0.1667, 0.3864], ["C", 0.8333, 0.5, 0.3864], ["C", 0.0, 0.8333, 0.3864], ["C", 0.0, 0.3333, 0.3864], ["H", 0.1667, 0.6667, 0.3617], ["H", 0.3333, 0.0, 0.3617], ["H", 0.1667, 0.1667, 0.3617], ["H", 0.3333, 0.5, 0.3617], ["H", 0.5, 0.8333, 0.3617], ["H", 0.5, 0.3333, 0.3617], ["H", 0.6667, 0.6667, 0.3617], ["H", 0.8333, 0.0, 0.3617], ["H", 0.6667, 0.1667, 0.3617], ["H", 0.8333, 0.5, 0.3617], ["H", 0.0, 0.8333, 0.3617], ["H", 0.0, 0.3333, 0.3617], ["Si", 0.999, 0.5109, 0.9995], ["Si", 0.1639, 0.8389, 0.9995], ["Si", 0.9949, 0.0049, 0.9992], ["Si", 0.1647, 0.3391, 0.0003], ["Si", 0.3343, 0.6762, 0.9986], ["Si", 0.3317, 0.1709, 0.9989], ["Si", 0.4948, 0.5037, 0.9995], ["Si", 0.6631, 0.8399, 0.0021], ["Si", 0.4986, 0.0053, 0.0003], ["Si", 0.6615, 0.3369, 0.0005], ["Si", 0.829, 0.6762, 0.9987], ["Si", 0.8355, 0.1752, 0.0001], ["C", 0.1662, 0.673, 0.0139], ["C", 0.3317, 0.0049, 0.014], ["C", 0.1646, 0.1704, 0.0137], ["C", 0.3302, 0.5062, 0.014], ["C", 0.4974, 0.8394, 0.0154], ["C", 0.4963, 0.3371, 0.0144], ["C", 0.6627, 0.6705, 0.0143], ["C", 0.832, 0.0069, 0.015], ["C", 0.6666, 0.1713, 0.0143], ["C", 0.8301, 0.507, 0.0136], ["C", 0.9973, 0.8392, 0.014], ["C", 0.9997, 0.3422, 0.0143], ["Si", 0.1667, 0.6676, 0.0578], ["Si", 0.3328, 0.0007, 0.0579], ["Si", 0.1665, 0.1669, 0.0578], ["Si", 0.3327, 0.5012, 0.0579], ["Si", 0.4991, 0.8341, 0.0586], ["Si", 0.4992, 0.3339, 0.0581], ["Si", 0.6662, 0.6669, 0.0581], ["Si", 0.8335, 0.0016, 0.0585], ["Si", 0.6667, 0.167, 0.0582], ["Si", 0.8328, 0.5015, 0.0578], ["Si", 0.9994, 0.8344, 0.0579], ["Si", 0.0001, 0.3352, 0.0582], ["C", 0.1667, 0.5, 0.0727], ["C", 0.3333, 0.8333, 0.0727], ["C", 0.1667, 1.0, 0.0727], ["C", 0.3333, 0.3333, 0.0727], ["C", 0.5, 0.6667, 0.0727], ["C", 0.5, 0.1667, 0.0727], ["C", 0.6667, 0.5, 0.0727], ["C", 0.8333, 0.8333, 0.0727], ["C", 0.6667, 1.0, 0.0727], ["C", 0.8333, 0.3333, 0.0727], ["C", 0.0, 0.6667, 0.0727], ["C", 0.0, 0.1667, 0.0727], ["Si", 0.1667, 0.5, 0.1165], ["Si", 0.3333, 0.8333, 0.1165], ["Si", 0.1667, 1.0, 0.1165], ["Si", 0.3333, 0.3333, 0.1165], ["Si", 0.5, 0.6667, 0.1165], ["Si", 0.5, 0.1667, 0.1165], ["Si", 0.6667, 0.5, 0.1165], ["Si", 0.8333, 0.8333, 0.1165], ["Si", 0.6667, 1.0, 0.1165], ["Si", 0.8333, 0.3333, 0.1165], ["Si", 0.0, 0.6667, 0.1165], ["Si", 0.0, 0.1667, 0.1165], ["C", 0.1667, 0.6667, 0.1311], ["C", 0.3333, 0.0, 0.1311], ["C", 0.1667, 0.1667, 0.1311], ["C", 0.3333, 0.5, 0.1311], ["C", 0.5, 0.8333, 0.1311], ["C", 0.5, 0.3333, 0.1311], ["C", 0.6667, 0.6667, 0.1311], ["C", 0.8333, 0.0, 0.1311], ["C", 0.6667, 0.1667, 0.1311], ["C", 0.8333, 0.5, 0.1311], ["C", 0.0, 0.8333, 0.1311], ["C", 0.0, 0.3333, 0.1311], ["Si", 0.1667, 0.6667, 0.1748], ["Si", 0.3333, 0.0, 0.1748], ["Si", 0.1667, 0.1667, 0.1748], ["Si", 0.3333, 0.5, 0.1748], ["Si", 0.5, 0.8333, 0.1748], ["Si", 0.5, 0.3333, 0.1748], ["Si", 0.6667, 0.6667, 0.1748], ["Si", 0.8333, 0.0, 0.1748], ["Si", 0.6667, 0.1667, 0.1748], ["Si", 0.8333, 0.5, 0.1748], ["Si", 0.0, 0.8333, 0.1748], ["Si", 0.0, 0.3333, 0.1748], ["C", 1.0, 0.5, 0.1892], ["C", 0.1667, 0.8333, 0.1892], ["C", 0.0, 0.0, 0.1892], ["C", 0.1667, 0.3333, 0.1892], ["C", 0.3333, 0.6667, 0.1892], ["C", 0.3333, 0.1667, 0.1892], ["C", 0.5, 0.5, 0.1892], ["C", 0.6667, 0.8333, 0.1892], ["C", 0.5, 1.0, 0.1892], ["C", 0.6667, 0.3333, 0.1892], ["C", 0.8333, 0.6667, 0.1892], ["C", 0.8333, 0.1667, 0.1892], ["Si", 1.0, 0.5, 0.233], ["Si", 0.1667, 0.8333, 0.233], ["Si", 0.0, 0.0, 0.233], ["Si", 0.1667, 0.3333, 0.233], ["Si", 0.3333, 0.6667, 0.233], ["Si", 0.3333, 0.1667, 0.233], ["Si", 0.5, 0.5, 0.233], ["Si", 0.6667, 0.8333, 0.233], ["Si", 0.5, 1.0, 0.233], ["Si", 0.6667, 0.3333, 0.233], ["Si", 0.8333, 0.6667, 0.233], ["Si", 0.8333, 0.1667, 0.233], ["C", 0.1667, 0.6667, 0.2476], ["C", 0.3333, 0.0, 0.2476], ["C", 0.1667, 0.1667, 0.2476], ["C", 0.3333, 0.5, 0.2476], ["C", 0.5, 0.8333, 0.2476], ["C", 0.5, 0.3333, 0.2476], ["C", 0.6667, 0.6667, 0.2476], ["C", 0.8333, 0.0, 0.2476], ["C", 0.6667, 0.1667, 0.2476], ["C", 0.8333, 0.5, 0.2476], ["C", 0.0, 0.8333, 0.2476], ["C", 0.0, 0.3333, 0.2476], ["H", 0.1667, 0.6667, 0.2724], ["H", 0.3333, 0.0, 0.2724], ["H", 0.1667, 0.1667, 0.2724], ["H", 0.3333, 0.5, 0.2724], ["H", 0.5, 0.8333, 0.2724], ["H", 0.5, 0.3333, 0.2724], ["H", 0.6667, 0.6667, 0.2724], ["H", 0.8333, 0.0, 0.2724], ["H", 0.6667, 0.1667, 0.2724], ["H", 0.8333, 0.5, 0.2724], ["H", 0.0, 0.8333, 0.2724], ["H", 0.0, 0.3333, 0.2724], ["Zr", 0.7649, 0.8281, 0.928], ["Zr", 0.4256, 0.6893, 0.808], ["O", 0.8136, 0.6521, 0.6725], ["O", 0.1349, 0.3688, 0.8462], ["Zr", 0.3306, 0.3806, 0.9289], ["O", 0.5105, 0.4864, 0.6727], ["O", 0.434, 0.6511, 0.7386], ["O", 0.4911, 0.1774, 0.7537], ["Al", 0.999, 0.168, 0.9403], ["Zr", 0.9373, 0.3858, 0.7089], ["Zr", 0.0552, 0.0352, 0.8809], ["O", 0.2109, 0.5403, 0.7882], ["O", 0.5457, 0.3577, 0.7164], ["Al", 0.7895, 0.1556, 0.8883], ["Al", 0.6692, 0.019, 0.8219], ["O", 0.3929, 0.9096, 0.9078], ["O", 0.6509, 0.4192, 0.8591], ["O", 0.5877, 0.1008, 0.7992], ["Zr", 0.8318, 0.0288, 0.7031], ["O", 0.8453, 0.508, 0.7212], ["O", 0.6929, 0.6072, 0.7452], ["O", 0.3486, 0.6977, 0.9612], ["O", 0.4094, 0.0531, 0.8507], ["O", 0.6574, 0.1807, 0.9103], ["Al", 0.9919, 0.729, 0.8184], ["O", 0.4907, 0.5455, 0.8424], ["O", 0.9712, 0.8806, 0.7932], ["O", 0.4788, 0.3266, 0.9098], ["O", 0.9407, 0.3378, 0.8974], ["O", 0.4944, 0.0029, 0.9618], ["O", 0.831, 0.6992, 0.9605], ["O", 0.8128, 0.0297, 0.8], ["Al", 0.6483, 0.4763, 0.8971], ["O", 0.1853, 0.3264, 0.6717], ["O", 0.1547, 0.3255, 0.9619], ["O", 0.3175, 0.3508, 0.7404], ["O", 0.8727, 0.1865, 0.6711], ["O", 0.4143, 0.8399, 0.7877], ["O", 0.1181, 0.202, 0.7877], ["Al", 0.4331, 0.0007, 0.7712], ["O", 0.6745, 0.8745, 0.7295], ["Zr", 0.5831, 0.2332, 0.8321], ["Al", 0.9399, 0.1774, 0.7779], ["Al", 0.6198, 0.7205, 0.7529], ["O", 0.6829, 0.3385, 0.672], ["O", 0.6543, 0.3211, 0.9629], ["O", 0.6449, 0.7501, 0.7927], ["Zr", 0.8194, 0.3516, 0.935], ["O", 0.5848, 0.8363, 0.9108], ["O", 0.8617, 0.0537, 0.9092], ["O", 0.922, 0.329, 0.7796], ["Zr", 0.478, 0.8117, 0.7041], ["O", 0.2588, 0.9904, 0.7842], ["O", 0.9776, 0.6371, 0.78], ["Al", 0.4652, 0.8483, 0.9383], ["O", 0.5111, 0.0, 0.6728], ["O", 0.1378, 0.21, 0.9114], ["O", 0.9879, 0.5214, 0.961], ["Al", 0.8218, 0.8694, 0.816], ["O", 0.9906, 0.831, 0.731], ["Al", 0.6521, 0.5419, 0.8303], ["Zr", 0.3271, 0.3018, 0.6971], ["O", 0.16, 0.8466, 0.6724], ["O", 0.3723, 0.1684, 0.6707], ["O", 0.642, 0.6384, 0.9002], ["O", 0.4045, 0.2384, 0.8095], ["O", 0.2027, 0.0818, 0.7176], ["O", 0.9832, 0.9856, 0.6741], ["Zr", 0.4312, 0.1136, 0.9253], ["O", 0.3134, 0.6707, 0.8512], ["O", 0.7249, 0.1551, 0.8509], ["O", 0.949, 0.8423, 0.9076], ["O", 0.9739, 0.0109, 0.9613], ["O", 0.3461, 0.6801, 0.6721], ["Zr", 0.1058, 0.0235, 0.7614], ["O", 0.7439, 0.1764, 0.7188], ["O", 0.4376, 0.9473, 0.7297], ["O", 0.4762, 0.4947, 0.9622], ["Al", 0.2688, 0.0419, 0.8252], ["O", 0.1264, 0.7004, 0.8936], ["Zr", 0.2633, 0.3295, 0.8209], ["O", 0.3369, 0.1711, 0.9607], ["Al", 0.0863, 0.9203, 0.6967], ["O", 0.9551, 0.0977, 0.7412], ["O", 0.0142, 0.562, 0.8322], ["O", 0.8182, 0.6994, 0.8317], ["Al", 0.2632, 0.8862, 0.8775], ["O", 0.2389, 0.0176, 0.8996], ["Al", 0.8838, 0.6533, 0.7472], ["Zr", 0.4905, 0.6863, 0.877], ["O", 0.6566, 0.846, 0.9647], ["O", 0.8956, 0.9647, 0.8517], ["Al", 0.0285, 0.5047, 0.7929], ["O", 0.1996, 0.1428, 0.8456], ["O", 0.4064, 0.482, 0.7868], ["O", 0.1528, 0.8337, 0.9618], ["O", 0.1187, 0.446, 0.7296], ["Al", 0.6937, 0.4952, 0.6939], ["Zr", 0.5133, 0.3741, 0.7649], ["Zr", 0.0081, 0.7128, 0.9296], ["O", 0.1422, 0.8639, 0.8424], ["Al", 0.2733, 0.4876, 0.7534], ["O", 0.32, 0.5261, 0.9014], ["Zr", 0.1104, 0.5173, 0.8683], ["Zr", 0.5498, 0.1577, 0.7083], ["O", 0.8606, 0.1981, 0.9616], ["O", 0.6594, 0.4319, 0.7999], ["O", 0.5844, 0.8477, 0.841], ["O", 0.8177, 0.5191, 0.9131], ["O", 0.0074, 0.4953, 0.6705], ["O", 0.6647, 0.8597, 0.6724]]}, "structure_after_r2scan": {"lattice_angstrom": [[9.228, 5.328, 0.0], [-9.228, 5.328, 0.0], [0.0, 0.0, 43.222]], "sites_fractional": [["Si", 0.0043, 0.4994, 0.6333], ["Si", 0.1668, 0.8315, 0.6348], ["Si", 0.9985, 0.9942, 0.6348], ["Si", 0.1716, 0.3308, 0.6341], ["Si", 0.335, 0.6646, 0.6342], ["Si", 0.3426, 0.1626, 0.633], ["Si", 0.5031, 0.4971, 0.6348], ["Si", 0.6665, 0.8345, 0.6343], ["Si", 0.5027, 0.9961, 0.6344], ["Si", 0.6723, 0.3313, 0.6337], ["Si", 0.8308, 0.6611, 0.6354], ["Si", 0.8435, 0.17, 0.6336], ["C", 0.1696, 0.667, 0.6199], ["C", 0.3361, 0.9952, 0.6194], ["C", 0.1694, 0.1612, 0.6207], ["C", 0.3365, 0.4983, 0.6201], ["C", 0.5009, 0.8313, 0.6192], ["C", 0.5053, 0.3326, 0.6191], ["C", 0.6672, 0.6668, 0.6206], ["C", 0.8359, 0.9993, 0.62], ["C", 0.6711, 0.1642, 0.6204], ["C", 0.8361, 0.4987, 0.6195], ["C", 0.9983, 0.8291, 0.6204], ["C", 0.0067, 0.334, 0.6189], ["Si", 0.1673, 0.667, 0.5761], ["Si", 0.3337, 0.9988, 0.5758], ["Si", 0.1668, 0.1652, 0.5763], ["Si", 0.3339, 0.4998, 0.5762], ["Si", 0.4999, 0.8329, 0.5758], ["Si", 0.5011, 0.3335, 0.5757], ["Si", 0.6664, 0.6666, 0.5764], ["Si", 0.8338, 0.9996, 0.576], ["Si", 0.6673, 0.1662, 0.5761], ["Si", 0.8336, 0.5, 0.5759], ["Si", 0.9992, 0.8323, 0.5763], ["Si", 0.0013, 0.3335, 0.5756], ["C", 0.1667, 0.5, 0.5613], ["C", 0.3333, 0.8333, 0.5613], ["C", 0.1667, 1.0, 0.5613], ["C", 0.3333, 0.3333, 0.5613], ["C", 0.5, 0.6667, 0.5613], ["C", 0.5, 0.1667, 0.5613], ["C", 0.6667, 0.5, 0.5613], ["C", 0.8333, 0.8333, 0.5613], ["C", 0.6667, 1.0, 0.5613], ["C", 0.8333, 0.3333, 0.5613], ["C", 0.0, 0.6667, 0.5613], ["C", 0.0, 0.1667, 0.5613], ["Si", 0.1667, 0.5, 0.5175], ["Si", 0.3333, 0.8333, 0.5175], ["Si", 0.1667, 1.0, 0.5175], ["Si", 0.3333, 0.3333, 0.5175], ["Si", 0.5, 0.6667, 0.5175], ["Si", 0.5, 0.1667, 0.5175], ["Si", 0.6667, 0.5, 0.5175], ["Si", 0.8333, 0.8333, 0.5175], ["Si", 0.6667, 1.0, 0.5175], ["Si", 0.8333, 0.3333, 0.5175], ["Si", 0.0, 0.6667, 0.5175], ["Si", 0.0, 0.1667, 0.5175], ["C", 0.1667, 0.6667, 0.5029], ["C", 0.3333, 0.0, 0.5029], ["C", 0.1667, 0.1667, 0.5029], ["C", 0.3333, 0.5, 0.5029], ["C", 0.5, 0.8333, 0.5029], ["C", 0.5, 0.3333, 0.5029], ["C", 0.6667, 0.6667, 0.5029], ["C", 0.8333, 0.0, 0.5029], ["C", 0.6667, 0.1667, 0.5029], ["C", 0.8333, 0.5, 0.5029], ["C", 0.0, 0.8333, 0.5029], ["C", 0.0, 0.3333, 0.5029], ["Si", 0.1667, 0.6667, 0.4593], ["Si", 0.3333, 0.0, 0.4593], ["Si", 0.1667, 0.1667, 0.4593], ["Si", 0.3333, 0.5, 0.4593], ["Si", 0.5, 0.8333, 0.4593], ["Si", 0.5, 0.3333, 0.4593], ["Si", 0.6667, 0.6667, 0.4593], ["Si", 0.8333, 0.0, 0.4593], ["Si", 0.6667, 0.1667, 0.4593], ["Si", 0.8333, 0.5, 0.4593], ["Si", 0.0, 0.8333, 0.4593], ["Si", 0.0, 0.3333, 0.4593], ["C", 1.0, 0.5, 0.4448], ["C", 0.1667, 0.8333, 0.4448], ["C", 0.0, 0.0, 0.4448], ["C", 0.1667, 0.3333, 0.4448], ["C", 0.3333, 0.6667, 0.4448], ["C", 0.3333, 0.1667, 0.4448], ["C", 0.5, 0.5, 0.4448], ["C", 0.6667, 0.8333, 0.4448], ["C", 0.5, 1.0, 0.4448], ["C", 0.6667, 0.3333, 0.4448], ["C", 0.8333, 0.6667, 0.4448], ["C", 0.8333, 0.1667, 0.4448], ["Si", 1.0, 0.5, 0.401], ["Si", 0.1667, 0.8333, 0.401], ["Si", 0.0, 0.0, 0.401], ["Si", 0.1667, 0.3333, 0.401], ["Si", 0.3333, 0.6667, 0.401], ["Si", 0.3333, 0.1667, 0.401], ["Si", 0.5, 0.5, 0.401], ["Si", 0.6667, 0.8333, 0.401], ["Si", 0.5, 1.0, 0.401], ["Si", 0.6667, 0.3333, 0.401], ["Si", 0.8333, 0.6667, 0.401], ["Si", 0.8333, 0.1667, 0.401], ["C", 0.1667, 0.6667, 0.3864], ["C", 0.3333, 0.0, 0.3864], ["C", 0.1667, 0.1667, 0.3864], ["C", 0.3333, 0.5, 0.3864], ["C", 0.5, 0.8333, 0.3864], ["C", 0.5, 0.3333, 0.3864], ["C", 0.6667, 0.6667, 0.3864], ["C", 0.8333, 0.0, 0.3864], ["C", 0.6667, 0.1667, 0.3864], ["C", 0.8333, 0.5, 0.3864], ["C", 0.0, 0.8333, 0.3864], ["C", 0.0, 0.3333, 0.3864], ["H", 0.1667, 0.6667, 0.3617], ["H", 0.3333, 0.0, 0.3617], ["H", 0.1667, 0.1667, 0.3617], ["H", 0.3333, 0.5, 0.3617], ["H", 0.5, 0.8333, 0.3617], ["H", 0.5, 0.3333, 0.3617], ["H", 0.6667, 0.6667, 0.3617], ["H", 0.8333, 0.0, 0.3617], ["H", 0.6667, 0.1667, 0.3617], ["H", 0.8333, 0.5, 0.3617], ["H", 0.0, 0.8333, 0.3617], ["H", 0.0, 0.3333, 0.3617], ["Si", 0.9979, 0.5063, 0.9997], ["Si", 0.1625, 0.8346, 0.9996], ["Si", 0.9936, 0.0004, 0.9995], ["Si", 0.1634, 0.3344, 0.0003], ["Si", 0.3329, 0.6717, 0.9987], ["Si", 0.3305, 0.1668, 0.9988], ["Si", 0.4934, 0.4996, 0.9994], ["Si", 0.6612, 0.8366, 0.0018], ["Si", 0.4973, 0.0011, 0.0005], ["Si", 0.6607, 0.3329, 0.0005], ["Si", 0.828, 0.6719, 0.9989], ["Si", 0.8344, 0.1707, 0.0004], ["C", 0.165, 0.6692, 0.0139], ["C", 0.3304, 0.0013, 0.0139], ["C", 0.1636, 0.1666, 0.0137], ["C", 0.329, 0.5022, 0.0139], ["C", 0.4962, 0.8358, 0.0155], ["C", 0.4956, 0.3339, 0.0143], ["C", 0.6614, 0.6676, 0.014], ["C", 0.8305, 0.0028, 0.015], ["C", 0.6656, 0.1677, 0.0143], ["C", 0.8291, 0.5034, 0.0135], ["C", 0.9964, 0.8355, 0.014], ["C", 0.9989, 0.3385, 0.0143], ["Si", 0.1665, 0.6668, 0.0578], ["Si", 0.3326, 0.0001, 0.0579], ["Si", 0.1663, 0.1662, 0.0578], ["Si", 0.3324, 0.5004, 0.0578], ["Si", 0.499, 0.8336, 0.0586], ["Si", 0.499, 0.3333, 0.058], ["Si", 0.6657, 0.6662, 0.058], ["Si", 0.8329, 0.0007, 0.0584], ["Si", 0.6666, 0.1663, 0.0582], ["Si", 0.8326, 0.5009, 0.0578], ["Si", 0.9993, 0.8337, 0.0579], ["Si", 0.0001, 0.3346, 0.0582], ["C", 0.1667, 0.5, 0.0727], ["C", 0.3333, 0.8333, 0.0727], ["C", 0.1667, 1.0, 0.0727], ["C", 0.3333, 0.3333, 0.0727], ["C", 0.5, 0.6667, 0.0727], ["C", 0.5, 0.1667, 0.0727], ["C", 0.6667, 0.5, 0.0727], ["C", 0.8333, 0.8333, 0.0727], ["C", 0.6667, 1.0, 0.0727], ["C", 0.8333, 0.3333, 0.0727], ["C", 0.0, 0.6667, 0.0727], ["C", 0.0, 0.1667, 0.0727], ["Si", 0.1667, 0.5, 0.1165], ["Si", 0.3333, 0.8333, 0.1165], ["Si", 0.1667, 1.0, 0.1165], ["Si", 0.3333, 0.3333, 0.1165], ["Si", 0.5, 0.6667, 0.1165], ["Si", 0.5, 0.1667, 0.1165], ["Si", 0.6667, 0.5, 0.1165], ["Si", 0.8333, 0.8333, 0.1165], ["Si", 0.6667, 1.0, 0.1165], ["Si", 0.8333, 0.3333, 0.1165], ["Si", 0.0, 0.6667, 0.1165], ["Si", 0.0, 0.1667, 0.1165], ["C", 0.1667, 0.6667, 0.1311], ["C", 0.3333, 0.0, 0.1311], ["C", 0.1667, 0.1667, 0.1311], ["C", 0.3333, 0.5, 0.1311], ["C", 0.5, 0.8333, 0.1311], ["C", 0.5, 0.3333, 0.1311], ["C", 0.6667, 0.6667, 0.1311], ["C", 0.8333, 0.0, 0.1311], ["C", 0.6667, 0.1667, 0.1311], ["C", 0.8333, 0.5, 0.1311], ["C", 0.0, 0.8333, 0.1311], ["C", 0.0, 0.3333, 0.1311], ["Si", 0.1667, 0.6667, 0.1748], ["Si", 0.3333, 0.0, 0.1748], ["Si", 0.1667, 0.1667, 0.1748], ["Si", 0.3333, 0.5, 0.1748], ["Si", 0.5, 0.8333, 0.1748], ["Si", 0.5, 0.3333, 0.1748], ["Si", 0.6667, 0.6667, 0.1748], ["Si", 0.8333, 0.0, 0.1748], ["Si", 0.6667, 0.1667, 0.1748], ["Si", 0.8333, 0.5, 0.1748], ["Si", 0.0, 0.8333, 0.1748], ["Si", 0.0, 0.3333, 0.1748], ["C", 1.0, 0.5, 0.1892], ["C", 0.1667, 0.8333, 0.1892], ["C", 0.0, 0.0, 0.1892], ["C", 0.1667, 0.3333, 0.1892], ["C", 0.3333, 0.6667, 0.1892], ["C", 0.3333, 0.1667, 0.1892], ["C", 0.5, 0.5, 0.1892], ["C", 0.6667, 0.8333, 0.1892], ["C", 0.5, 1.0, 0.1892], ["C", 0.6667, 0.3333, 0.1892], ["C", 0.8333, 0.6667, 0.1892], ["C", 0.8333, 0.1667, 0.1892], ["Si", 1.0, 0.5, 0.233], ["Si", 0.1667, 0.8333, 0.233], ["Si", 0.0, 0.0, 0.233], ["Si", 0.1667, 0.3333, 0.233], ["Si", 0.3333, 0.6667, 0.233], ["Si", 0.3333, 0.1667, 0.233], ["Si", 0.5, 0.5, 0.233], ["Si", 0.6667, 0.8333, 0.233], ["Si", 0.5, 1.0, 0.233], ["Si", 0.6667, 0.3333, 0.233], ["Si", 0.8333, 0.6667, 0.233], ["Si", 0.8333, 0.1667, 0.233], ["C", 0.1667, 0.6667, 0.2476], ["C", 0.3333, 0.0, 0.2476], ["C", 0.1667, 0.1667, 0.2476], ["C", 0.3333, 0.5, 0.2476], ["C", 0.5, 0.8333, 0.2476], ["C", 0.5, 0.3333, 0.2476], ["C", 0.6667, 0.6667, 0.2476], ["C", 0.8333, 0.0, 0.2476], ["C", 0.6667, 0.1667, 0.2476], ["C", 0.8333, 0.5, 0.2476], ["C", 0.0, 0.8333, 0.2476], ["C", 0.0, 0.3333, 0.2476], ["H", 0.1667, 0.6667, 0.2724], ["H", 0.3333, 0.0, 0.2724], ["H", 0.1667, 0.1667, 0.2724], ["H", 0.3333, 0.5, 0.2724], ["H", 0.5, 0.8333, 0.2724], ["H", 0.5, 0.3333, 0.2724], ["H", 0.6667, 0.6667, 0.2724], ["H", 0.8333, 0.0, 0.2724], ["H", 0.6667, 0.1667, 0.2724], ["H", 0.8333, 0.5, 0.2724], ["H", 0.0, 0.8333, 0.2724], ["H", 0.0, 0.3333, 0.2724], ["Zr", 0.7615, 0.8145, 0.9285], ["Zr", 0.4228, 0.6731, 0.8082], ["O", 0.8112, 0.6435, 0.6729], ["O", 0.1349, 0.3548, 0.8468], ["Zr", 0.3284, 0.367, 0.9295], ["O", 0.5059, 0.48, 0.673], ["O", 0.4324, 0.6352, 0.7386], ["O", 0.4899, 0.1643, 0.7538], ["Al", 0.9965, 0.1582, 0.9404], ["Zr", 0.9371, 0.3751, 0.7076], ["Zr", 0.0514, 0.0206, 0.8815], ["O", 0.2084, 0.5282, 0.7881], ["O", 0.5426, 0.3471, 0.7166], ["Al", 0.7852, 0.1418, 0.8888], ["Al", 0.6657, 0.0018, 0.8221], ["O", 0.3936, 0.8982, 0.9087], ["O", 0.6504, 0.4044, 0.8594], ["O", 0.5852, 0.0851, 0.7996], ["Zr", 0.8289, 0.0202, 0.7034], ["O", 0.8435, 0.4941, 0.7215], ["O", 0.6927, 0.5943, 0.7445], ["O", 0.3479, 0.6908, 0.9614], ["O", 0.4073, 0.0363, 0.8511], ["O", 0.6547, 0.1701, 0.9106], ["Al", 0.9906, 0.7128, 0.8185], ["O", 0.4895, 0.5298, 0.8428], ["O", 0.9696, 0.8628, 0.793], ["O", 0.4763, 0.3134, 0.9098], ["O", 0.9376, 0.3232, 0.8981], ["O", 0.4931, 0.9957, 0.962], ["O", 0.8286, 0.6914, 0.9606], ["O", 0.8083, 0.0101, 0.8002], ["Al", 0.6467, 0.4625, 0.8973], ["O", 0.186, 0.3233, 0.6719], ["O", 0.1525, 0.3172, 0.9619], ["O", 0.3113, 0.3336, 0.741], ["O", 0.8743, 0.1825, 0.6714], ["O", 0.4178, 0.8255, 0.7872], ["O", 0.1142, 0.1829, 0.7887], ["Al", 0.4331, 0.9867, 0.7713], ["O", 0.673, 0.8608, 0.7295], ["Zr", 0.5809, 0.2176, 0.8326], ["Al", 0.9371, 0.1595, 0.7788], ["Al", 0.6189, 0.7071, 0.7528], ["O", 0.681, 0.3319, 0.6722], ["O", 0.6546, 0.3159, 0.9629], ["O", 0.6425, 0.7304, 0.7929], ["Zr", 0.8179, 0.3417, 0.9356], ["O", 0.5832, 0.8223, 0.9103], ["O", 0.8583, 0.0412, 0.9097], ["O", 0.9194, 0.3099, 0.7824], ["Zr", 0.4761, 0.7991, 0.7043], ["O", 0.258, 0.9738, 0.7844], ["O", 0.9753, 0.6198, 0.7803], ["Al", 0.4721, 0.8407, 0.9393], ["O", 0.5069, 0.9917, 0.6728], ["O", 0.1349, 0.197, 0.9116], ["O", 0.986, 0.5137, 0.961], ["Al", 0.8206, 0.852, 0.8161], ["O", 0.9907, 0.8165, 0.7311], ["Al", 0.6501, 0.5263, 0.8304], ["Zr", 0.3259, 0.2958, 0.697], ["O", 0.1589, 0.8397, 0.6722], ["O", 0.368, 0.1628, 0.6707], ["O", 0.6393, 0.6235, 0.9007], ["O", 0.4021, 0.2214, 0.8103], ["O", 0.1997, 0.0687, 0.7179], ["O", 0.9813, 0.978, 0.6743], ["Zr", 0.4274, 0.0997, 0.9255], ["O", 0.3115, 0.6568, 0.8514], ["O", 0.7214, 0.1377, 0.8512], ["O", 0.9445, 0.8288, 0.9079], ["O", 0.9718, 0.0029, 0.9616], ["O", 0.3456, 0.6728, 0.672], ["Zr", 0.1062, 0.0093, 0.7614], ["O", 0.7404, 0.164, 0.7185], ["O", 0.4376, 0.936, 0.7298], ["O", 0.4741, 0.4882, 0.962], ["Al", 0.2669, 0.025, 0.8255], ["O", 0.1261, 0.6872, 0.8942], ["Zr", 0.2604, 0.3109, 0.8218], ["O", 0.3343, 0.1648, 0.9605], ["Al", 0.0824, 0.9094, 0.6966], ["O", 0.9509, 0.0822, 0.7418], ["O", 0.0132, 0.5465, 0.8329], ["O", 0.8169, 0.6827, 0.8319], ["Al", 0.2633, 0.8712, 0.8778], ["O", 0.2349, 0.001, 0.8997], ["Al", 0.8835, 0.6397, 0.7476], ["Zr", 0.487, 0.67, 0.8771], ["O", 0.651, 0.8428, 0.9641], ["O", 0.8934, 0.9479, 0.8519], ["Al", 0.0253, 0.4877, 0.7938], ["O", 0.1955, 0.1236, 0.8459], ["O", 0.4005, 0.4642, 0.7874], ["O", 0.1507, 0.8276, 0.9618], ["O", 0.1137, 0.4308, 0.73], ["Al", 0.6942, 0.4877, 0.695], ["Zr", 0.5095, 0.3588, 0.7651], ["Zr", 0.0083, 0.7029, 0.93], ["O", 0.1417, 0.8467, 0.8423], ["Al", 0.2695, 0.4725, 0.7537], ["O", 0.3143, 0.5099, 0.9014], ["Zr", 0.1102, 0.5026, 0.8692], ["Zr", 0.5461, 0.1466, 0.7081], ["O", 0.8592, 0.1901, 0.9617], ["O", 0.6551, 0.4163, 0.7999], ["O", 0.581, 0.8306, 0.8411], ["O", 0.8171, 0.5082, 0.9133], ["O", 0.0087, 0.4929, 0.6706], ["O", 0.6636, 0.8551, 0.6726]]}, "definitions": "The barrier for holes is the channel's valence edge less the insulator's, and that for electrons is the insulator's conduction edge less the channel's. By our own rule, the glass's valence edge passes over one filled level for every 20 anions, which in oxides usually puts it 0.2 to 0.7 eV under the highest, and with nitrogen can put it further. Its conduction edge passes over up to as many empty levels that are spread over fewer than ten atoms.", "run_times": ["r²SCAN and HSE06 on the channel's crystal (8 atoms): 8 s on 16 vCPUs (Intel Xeon).", "melt, quench and vibrations of the glass with PET-MAD, 6 runs (110 atoms): 1,083 to 4,447 s each on 4 vCPUs (AMD EPYC, Intel Xeon).", "r²SCAN relaxation of the glass in the DFT code, 6 runs (110 atoms): 102 to 348 s each on 16 vCPUs (AMD EPYC, Intel Xeon).", "levels of the glass in the DFT code, once with HSE06 and twice with dielectric-dependent PBE0, 6 runs (110 atoms): 188 to 1,112 s each on 16 vCPUs (AMD EPYC, Intel Xeon).", "melt and quench of the insulator on the channel with PET-MAD, 10 runs (279 atoms): 1,060 to 5,962 s each on 16 vCPUs (AMD EPYC, Intel Xeon).", "r²SCAN relaxation of the stack in the DFT code, 10 runs (375 atoms): 129 to 354 s each on 16 vCPUs (AMD EPYC, Intel Xeon)."]}